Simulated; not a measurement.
{"material": "Ir on Ga₂AsP(110)", "family": "semiconductors under one contact", "design": {"semiconductor": "Ga2AsP", "face": "(110)", "contact": "Ir"}, "name": "Ir on Ga₂AsP(110)", "semiconductor": "Ga2AsP", "semiconductor_face": "(110)", "contact": "Ir", "contact_structure": "fcc", "contact_space_group": "Fm-3m", "spin": "none, so any magnetic order is left out", "terminating_element": null, "segregated_element": null, "method": "Periodic cells of alternating semiconductor and contact, each with two interfaces and its own orientation of the contact, which takes the strain. The learned potential PET-MAD chose each cell's endings and arrangement. Our DFT code then relaxed all but the semiconductor's middle in r²SCAN (PAW, 480 eV). A barrier joins r²SCAN's Fermi level to the bulk's HSE06 band edges through the electrostatic potential in that middle, with spin–orbit coupling in the valence edge. It and the interface energy are means of the cell's two interfaces. The interface energy is against the bulk semiconductor and the strained contact, whose strain energy is the learned potential's, at the chemical potentials given, which are in the middle of any range that is left free, and against the pure element for any added atoms. That with no reservoir has each cell at the potentials that favour it least, of those that the two crystals allow with the difference between the two mixed elements held as given. A relaxation has settled once its forces are under 0.12 eV/Å and the next step promises under 0.03 eV, or once they are under 0.35 eV/Å and two steps have gained under 0.03 eV.", "check_against_measurements": {"summary": "The calculated electron barriers were compared with 84 published values, for cleanly laid metals and a few silicides on 16 semiconductors, and their difference between two semiconductors under one contact was 0.42 eV off (root mean square), or 0.38 eV without two partly finished cases. Diamond, SiC, GaN and ZnO were then set aside, as their barriers had been 0.6 to 1.2 eV off in separate checks of changing the contact, and on the other eleven it was 0.30 eV off, against 0.58 eV for predicting none, with barriers that were 0.16 eV too low on average, and nearly 0.4 eV on ZnS, ZnTe and CdTe. The difference between two contacts on one III–V crystal was worse than predicting none, and so was that between two nitrides or other such compounds on Si or Ge. On Ge, counting a later comparison, six of the seven contacts that were calculated under 0.35 eV measure 0.49 to 0.60. The ordered alloys, InAs, GaSb, AlSb, AlP, BP, BAs, BeTe, CdSe, the polar faces of CdS, compound contacts on any of these but Si and Ge, hole barriers, interface energies and the effect of changing the face are unchecked.", "properties": {"electron barrier": {"bar": "missed, with an error in a change of 0.42 eV, against a bar of 0.40 and 1.50 for predicting no change, once two partly finished cases are counted", "least_change_taken_as_resolved": "0.45 eV"}}, "failed": {"a barrier's change between two contacts on one III–V crystal": "an error in a change of 0.22 eV, against a bar of 0.40 and 0.17 for predicting no change", "a barrier's change between two nitrides or other such compounds on Si or Ge": "an error in a change of 0.36 eV, against a bar of 0.40 and 0.26 for predicting no change"}}, "notes": ["arsenic's chemical potential is against its layers as r²SCAN relaxed them, which lie much further apart than in grey arsenic", "every interface is clean and at 0 K; the search lets the outer 3 to 4 Å of each crystal mix, which for a reactive metal can take up most or all of the contact, as that may be only 11 Å thick", "the search is short and can miss the lowest arrangement, and the barriers have no image lowering or band bending", "the k-mesh is shifted to leave out the zone's centre, so states at a band's very edge aren't sampled; a negative barrier means that the Fermi level lies in the band, and its size is rough", "VASP supplied the band edges' small steps from the k-mesh to the true extrema, and the spin–orbit shift", "the two mixed elements' chemical potentials differ as the energies of formation of GaAs and GaP do, or as nearly as the contact allows", "Ga₂AsP is an ordered crystal, which stands for the alloy with equal parts"], "caution": "Some of these results are doubtful; see the notes after them.", "electron_barrier_eV": 1.19, "hole_barrier_eV": 0.61, "hse06_band_gap_eV": 1.81, "interface_energy_J_per_m2": 0.67, "interface_energy_with_no_reservoir_J_per_m2": 0.68, "values_are": "means over the cells", "cells_without_a_result": 0, "barrier_standard_error_eV": 0.1, "barrier_standard_error_is": "from these cells' scatter", "chemical_potentials_against_the_elements_eV": {"Ga": -0.44, "As": -0.44, "P": -0.59, "Ir": 0.0}, "cells": [{"contact_face": "(110)", "contact_strains_percent": [2.3, 2.2], "area_angstrom2": 43.7, "formula": "As14Ga30Ir40P16", "electron_barrier_eV": 1.22, "hole_barrier_eV": 0.58, "interface_energy_J_per_m2": 0.64, "k_mesh": [4, 4, 1], "largest_force_eV_per_angstrom": 0.078, "relaxation_settled": true, "thickest_mixed_layer_angstrom": 0.0, "contact_atoms": 40, "contact_atoms_over_3.6_angstrom_from_the_semiconductors": 24, "structure_from_the_learned_potential": {"lattice_angstrom": [[3.93, 5.561, 0.0], [-3.93, 5.561, 0.0], [1.944, -1.403, 43.017]], "species": ["Ir", "Ir", "Ir", "Ir", "Ir", "Ir", "Ir", "Ir", "Ir", "Ir", "Ir", "Ir", "Ga", "Ga", "P", "P", "As", "As", "Ga", "Ga", "P", "P", "Ga", "Ga", "Ga", "Ga", "As", "As", "Ga", "P", "Ga", "P", "As", "Ga", "As", "Ga", "Ga", "P", "Ga", "P", "As", "Ga", "As", "Ga", "Ga", "P", "Ga", "P", "As", "Ga", "As", "Ga", "Ga", "P", "Ga", "P", "As", "As", "Ga", "Ga", "Ga", "Ga", "P", "P", "Ga", "Ga", "As", "As", "P", "P", "Ga", "Ga", "Ir", "Ir", "Ir", "Ir", "Ir", "Ir", "Ir", "Ir", "Ir", "Ir", "Ir", "Ir", "Ir", "Ir", "Ir", "Ir", "Ir", "Ir", "Ir", "Ir", "Ir", "Ir", "Ir", "Ir", "Ir", "Ir", "Ir", "Ir"], "cartesian_positions_angstrom": [[1.99, 3.241, -18.153], [-1.97, 3.24, -18.146], [1.957, 6.041, -18.118], [-1.937, 6.04, -18.12], [0.011, 1.864, -16.842], [0.01, 10.196, -16.84], [0.01, 4.632, -16.819], [0.01, 7.426, -16.774], [1.939, 3.277, -15.47], [-1.916, 3.276, -15.466], [-1.996, 5.996, -15.41], [2.018, 5.996, -15.408], [0.012, 10.095, -14.258], [0.01, 5.005, -14.187], [-1.166, 1.884, -13.829], [-2.739, 7.446, -13.831], [0.01, 9.617, -11.856], [0.011, 4.327, -11.792], [2.07, 8.321, -11.703], [-2.05, 8.32, -11.704], [-2.004, 6.944, -9.789], [2.019, 6.944, -9.789], [0.007, 11.109, -9.873], [0.008, 5.7, -9.818], [-1.985, 8.299, -7.84], [1.997, 8.299, -7.84], [0.006, 9.698, -7.879], [0.006, 4.203, -7.876], [0.002, 0.033, -5.908], [-1.97, 6.947, -5.891], [0.002, 5.614, -5.893], [1.974, 6.946, -5.89], [0.0, 9.732, -3.931], [-1.965, 8.293, -3.931], [0.0, 4.171, -3.931], [1.965, 8.293, -3.931], [0.0, 0.049, -1.965], [-1.965, 6.951, -1.965], [0.0, 5.61, -1.965], [1.965, 6.951, -1.965], [0.0, 9.732, 0.0], [-1.965, 8.293, 0.0], [0.0, 4.171, 0.0], [1.965, 8.293, 0.0], [0.0, 0.049, 1.965], [-1.965, 6.951, 1.965], [0.0, 5.61, 1.965], [1.965, 6.951, 1.965], [0.0, 9.732, 3.931], [-1.965, 8.293, 3.931], [0.0, 4.171, 3.931], [1.965, 8.293, 3.931], [-0.004, 0.03, 5.909], [-1.976, 6.944, 5.888], [-0.004, 5.61, 5.895], [1.968, 6.943, 5.888], [-0.005, 4.197, 7.877], [-0.005, 9.694, 7.881], [1.986, 8.293, 7.839], [-1.996, 8.294, 7.839], [-0.01, 5.69, 9.82], [-0.009, 11.102, 9.874], [2.001, 6.936, 9.787], [-2.02, 6.936, 9.787], [-2.067, 8.308, 11.703], [2.053, 8.308, 11.704], [-0.007, 4.314, 11.793], [-0.006, 9.604, 11.854], [-2.758, 7.435, 13.827], [-1.185, 1.873, 13.828], [-0.008, 5.015, 14.182], [-0.005, 10.089, 14.254], [-2.015, 5.987, 15.404], [2.001, 5.985, 15.406], [-1.937, 3.267, 15.466], [1.921, 3.266, 15.467], [-0.007, 7.413, 16.771], [-0.008, 4.62, 16.816], [-0.009, 10.185, 16.838], [-0.009, 1.854, 16.838], [-1.956, 6.028, 18.114], [1.941, 6.029, 18.12], [-1.988, 3.229, 18.144], [1.972, 3.227, 18.146], [-0.008, 4.622, 19.491], [-0.009, 7.402, 19.472], [-0.009, 10.194, 19.5], [-0.009, 1.844, 19.493], [-1.975, 6.016, 20.851], [1.955, 3.24, 20.854], [1.956, 6.016, 20.857], [-1.975, 3.235, 20.851], [-0.009, 1.847, 22.158], [-0.009, 4.628, 22.163], [-0.01, 7.408, 22.15], [-0.01, 10.184, 22.168], [-1.974, 3.241, 23.516], [-1.974, 6.015, 23.519], [1.956, 3.23, 23.524], [1.954, 6.013, 23.539]]}, "structure_relaxed_in_r2scan": {"lattice_angstrom": [[3.93, 5.561, 0.0], [-3.93, 5.561, 0.0], [1.946, -1.396, 42.956]], "species": ["Ir", "Ir", "Ir", "Ir", "Ir", "Ir", "Ir", "Ir", "Ir", "Ir", "Ir", "Ir", "Ga", "Ga", "P", "P", "As", "As", "Ga", "Ga", "P", "P", "Ga", "Ga", "Ga", "Ga", "As", "As", "Ga", "P", "Ga", "P", "As", "Ga", "As", "Ga", "Ga", "P", "Ga", "P", "As", "Ga", "As", "Ga", "Ga", "P", "Ga", "P", "As", "Ga", "As", "Ga", "Ga", "P", "Ga", "P", "As", "As", "Ga", "Ga", "Ga", "Ga", "P", "P", "Ga", "Ga", "As", "As", "P", "P", "Ga", "Ga", "Ir", "Ir", "Ir", "Ir", "Ir", "Ir", "Ir", "Ir", "Ir", "Ir", "Ir", "Ir", "Ir", "Ir", "Ir", "Ir", "Ir", "Ir", "Ir", "Ir", "Ir", "Ir", "Ir", "Ir", "Ir", "Ir", "Ir", "Ir"], "cartesian_positions_angstrom": [[1.978, 3.231, -18.13], [-1.958, 3.229, -18.139], [1.966, 6.034, -18.107], [-1.95, 6.028, -18.109], [0.009, 1.859, -16.838], [0.005, 10.21, -16.822], [0.007, 4.599, -16.794], [0.009, 7.413, -16.78], [1.953, 3.237, -15.465], [-1.936, 3.233, -15.472], [-1.994, 6.009, -15.42], [2.013, 6.012, -15.417], [0.012, 10.07, -14.258], [0.014, 5.039, -14.189], [-1.159, 1.881, -13.8], [-2.756, 7.439, -13.802], [0.008, 9.619, -11.856], [0.007, 4.337, -11.792], [2.067, 8.315, -11.691], [-2.051, 8.315, -11.692], [-2.005, 6.949, -9.782], [2.017, 6.949, -9.782], [0.006, 11.116, -9.877], [0.006, 5.706, -9.815], [-1.986, 8.297, -7.838], [1.995, 8.297, -7.837], [0.004, 9.706, -7.885], [0.004, 4.21, -7.878], [0.003, 0.032, -5.911], [-1.97, 6.953, -5.886], [0.003, 5.614, -5.895], [1.975, 6.953, -5.886], [0.0, 9.732, -3.931], [-1.965, 8.293, -3.931], [0.0, 4.171, -3.931], [1.965, 8.293, -3.931], [0.0, 0.049, -1.965], [-1.965, 6.951, -1.965], [0.0, 5.61, -1.965], [1.965, 6.951, -1.965], [0.0, 9.732, 0.0], [-1.965, 8.293, 0.0], [0.0, 4.171, 0.0], [1.965, 8.293, 0.0], [0.0, 0.049, 1.965], [-1.965, 6.951, 1.965], [0.0, 5.61, 1.965], [1.965, 6.951, 1.965], [0.0, 9.732, 3.931], [-1.965, 8.293, 3.931], [0.0, 4.171, 3.931], [1.965, 8.293, 3.931], [-0.003, 0.029, 5.914], [-1.975, 6.951, 5.887], [-0.003, 5.611, 5.898], [1.97, 6.951, 5.887], [-0.005, 4.208, 7.883], [-0.005, 9.704, 7.891], [1.986, 8.294, 7.841], [-1.995, 8.294, 7.841], [-0.007, 5.701, 9.822], [-0.007, 11.112, 9.884], [2.004, 6.947, 9.788], [-2.018, 6.947, 9.789], [-2.068, 8.311, 11.702], [2.051, 8.311, 11.7], [-0.009, 4.333, 11.8], [-0.008, 9.614, 11.866], [-2.774, 7.433, 13.813], [-1.178, 1.873, 13.812], [-0.009, 5.035, 14.199], [-0.017, 10.062, 14.27], [-2.014, 6.005, 15.434], [1.992, 6.005, 15.428], [-1.953, 3.231, 15.482], [1.929, 3.232, 15.477], [-0.011, 7.407, 16.789], [-0.01, 4.598, 16.811], [-0.009, 10.204, 16.838], [-0.012, 1.854, 16.846], [-1.97, 6.024, 18.128], [1.944, 6.022, 18.119], [-1.978, 3.226, 18.146], [1.958, 3.22, 18.144], [-0.011, 4.64, 19.482], [-0.01, 7.399, 19.47], [-0.012, 10.181, 19.486], [-0.008, 1.839, 19.487], [-1.97, 6.014, 20.854], [1.958, 3.233, 20.851], [1.946, 6.013, 20.843], [-1.981, 3.237, 20.85], [-0.015, 1.844, 22.108], [-0.003, 4.623, 22.127], [-0.006, 7.407, 22.122], [-0.016, 10.188, 22.125], [-1.974, 3.22, 23.487], [-1.979, 6.019, 23.482], [1.955, 3.242, 23.49], [1.957, 6.017, 23.5]]}}, {"contact_face": "(110)", "contact_strains_percent": [2.3, 2.2], "area_angstrom2": 65.6, "formula": "As21Ga45Ir60P24", "electron_barrier_eV": 1.19, "hole_barrier_eV": 0.61, "interface_energy_J_per_m2": 0.75, "k_mesh": [4, 4, 1], "largest_force_eV_per_angstrom": 0.067, "relaxation_settled": true, "thickest_mixed_layer_angstrom": 1.8, "contact_atoms": 60, "contact_atoms_over_3.6_angstrom_from_the_semiconductors": 32, "structure_from_the_learned_potential": {"lattice_angstrom": [[3.93, 5.561, 0.0], [-7.861, 5.561, 0.0], [-1.551, 3.836, 42.651]], "species": ["Ir", "Ir", "Ir", "Ir", "Ir", "Ir", "Ir", "Ir", "Ir", "Ir", "Ir", "Ir", "Ga", "Ir", "Ir", "Ga", "Ir", "Ir", "P", "Ir", "Ir", "Ga", "P", "P", "As", "Ga", "Ga", "As", "As", "Ga", "P", "P", "Ga", "Ga", "P", "Ga", "Ga", "Ga", "Ga", "As", "As", "As", "Ga", "P", "Ga", "P", "Ga", "P", "As", "Ga", "As", "Ga", "As", "Ga", "Ga", "P", "Ga", "P", "Ga", "P", "As", "Ga", "As", "Ga", "As", "Ga", "Ga", "P", "Ga", "P", "Ga", "P", "As", "Ga", "As", "Ga", "As", "Ga", "Ga", "P", "Ga", "P", "Ga", "P", "As", "As", "As", "Ga", "Ga", "Ga", "Ga", "Ga", "P", "Ga", "P", "P", "As", "Ga", "Ga", "Ga", "As", "As", "P", "P", "Ir", "Ir", "Ga", "P", "Ir", "Ga", "Ir", "Ga", "Ir", "Ir", "Ir", "Ir", "Ir", "Ir", "Ir", "Ir", "Ir", "Ir", "Ir", "Ir", "Ir", "Ir", "Ir", "Ir", "Ir", "Ir", "Ir", "Ir", "Ir", "Ir", "Ir", "Ir", "Ir", "Ir", "Ir", "Ir", "Ir", "Ir", "Ir", "Ir", "Ir", "Ir", "Ir", "Ir", "Ir", "Ir"], "cartesian_positions_angstrom": [[1.34, 3.192, -18.0], [-1.335, 2.281, -18.0], [-3.884, 9.667, -17.997], [-2.613, 5.947, -17.941], [-5.244, 4.986, -17.929], [0.01, 6.88, -17.937], [-3.288, 3.629, -16.668], [-4.635, 7.276, -16.652], [-7.225, 6.425, -16.642], [-0.584, 4.609, -16.644], [2.012, 5.485, -16.577], [-2.004, 8.191, -16.405], [-4.03, 9.355, -15.401], [1.305, 3.14, -15.352], [-1.241, 2.339, -15.334], [-2.796, 5.974, -15.312], [-5.4, 5.111, -15.134], [0.064, 6.859, -15.108], [-1.295, 8.522, -14.15], [3.683, 5.729, -14.011], [-3.047, 3.871, -14.053], [-0.48, 4.64, -13.998], [-6.171, 6.938, -13.886], [1.74, 6.868, -13.505], [-4.025, 9.872, -11.985], [-5.838, 8.197, -11.821], [-1.972, 8.574, -11.797], [-3.826, 4.283, -11.742], [0.006, 4.019, -11.707], [-2.036, 2.689, -11.528], [-1.929, 7.054, -9.915], [-5.893, 6.924, -9.817], [-3.936, 11.119, -9.865], [-0.036, 5.592, -9.842], [1.951, 6.853, -9.674], [-3.863, 5.728, -9.807], [-1.933, 8.32, -7.887], [-5.905, 8.294, -7.872], [-1.974, 2.715, -7.796], [-3.922, 9.707, -7.882], [-3.901, 4.2, -7.882], [-0.026, 4.16, -7.862], [-3.925, 5.616, -5.9], [-1.956, 6.963, -5.916], [0.007, 0.033, -5.909], [-5.898, 6.952, -5.903], [-0.008, 5.599, -5.895], [1.962, 6.925, -5.862], [-3.93, 4.171, -3.931], [-1.965, 8.293, -3.931], [-3.93, 9.732, -3.931], [-5.896, 8.293, -3.931], [0.0, 4.171, -3.931], [-1.965, 2.732, -3.931], [-3.93, 5.61, -1.965], [-1.965, 6.951, -1.965], [0.0, 0.049, -1.965], [-5.896, 6.951, -1.965], [0.0, 5.61, -1.965], [1.965, 6.951, -1.965], [-3.93, 4.171, 0.0], [-1.965, 8.293, 0.0], [-3.93, 9.732, 0.0], [-5.896, 8.293, 0.0], [0.0, 4.171, 0.0], [-1.965, 2.732, 0.0], [-3.93, 5.61, 1.965], [-1.965, 6.951, 1.965], [0.0, 0.049, 1.965], [-5.896, 6.951, 1.965], [0.0, 5.61, 1.965], [1.965, 6.951, 1.965], [-3.93, 4.171, 3.931], [-1.965, 8.293, 3.931], [-3.93, 9.732, 3.931], [-5.896, 8.293, 3.931], [0.0, 4.171, 3.931], [-1.965, 2.732, 3.931], [-3.931, 5.591, 5.911], [-1.972, 6.942, 5.879], [-0.013, 0.041, 5.902], [-5.898, 6.93, 5.877], [0.002, 5.608, 5.903], [1.964, 6.961, 5.915], [0.022, 4.172, 7.874], [-3.951, 9.726, 7.874], [-3.944, 4.161, 7.894], [-1.978, 8.291, 7.828], [-5.902, 8.275, 7.822], [-1.957, 2.754, 7.888], [0.026, 5.625, 9.833], [-3.969, 11.189, 9.839], [-1.963, 6.894, 9.728], [-3.945, 5.573, 9.892], [-5.932, 6.926, 9.771], [1.971, 7.011, 9.895], [-3.933, 9.616, 11.715], [-1.947, 8.205, 11.66], [-5.974, 8.31, 11.683], [-1.933, 2.849, 11.855], [0.014, 4.388, 11.939], [-3.971, 4.197, 11.951], [-5.884, 6.813, 13.544], [-2.193, 6.825, 13.6], [-0.068, 6.092, 13.661], [-4.012, 5.508, 14.016], [-4.008, 9.847, 14.11], [-1.578, 1.726, 14.054], [0.413, 1.017, 15.178], [-3.665, 3.471, 15.262], [-2.25, 8.377, 15.318], [-0.794, 4.624, 15.376], [-4.828, 7.625, 15.367], [1.856, 5.517, 15.384], [-1.579, 2.489, 16.334], [-5.467, 5.164, 16.566], [-2.904, 6.106, 16.586], [-0.233, 6.942, 16.599], [1.084, 3.31, 16.68], [-4.131, 9.789, 16.731], [0.419, 0.986, 17.962], [-2.12, 8.393, 17.97], [1.722, 5.594, 17.993], [-3.484, 3.784, 17.95], [-0.951, 4.67, 17.965], [-4.854, 7.49, 18.035], [-0.21, 6.984, 19.293], [-4.139, 9.782, 19.366], [-2.877, 6.094, 19.278], [-1.547, 2.356, 19.251], [1.054, 3.306, 19.329], [-5.467, 5.14, 19.288], [-0.899, 4.699, 20.668], [-4.825, 7.471, 20.669], [-3.515, 3.77, 20.666], [1.737, 5.613, 20.68], [0.421, 0.987, 20.669], [-2.184, 8.38, 20.666], [-1.544, 2.364, 21.965], [-5.476, 5.158, 21.998], [-0.225, 6.998, 21.981], [1.062, 3.298, 22.012], [-4.158, 9.785, 22.003], [-2.873, 6.096, 21.984], [1.735, 5.606, 23.364], [-2.19, 8.409, 23.345], [-0.911, 4.703, 23.333], [0.438, 0.964, 23.396], [-4.844, 7.495, 23.328], [-3.505, 3.758, 23.352]]}, "structure_relaxed_in_r2scan": {"lattice_angstrom": [[3.93, 5.561, 0.0], [-7.861, 5.561, 0.0], [-1.553, 3.842, 42.621]], "species": ["Ir", "Ir", "Ir", "Ir", "Ir", "Ir", "Ir", "Ir", "Ir", "Ir", "Ir", "Ir", "Ga", "Ir", "Ir", "Ga", "Ir", "Ir", "P", "Ir", "Ir", "Ga", "P", "P", "As", "Ga", "Ga", "As", "As", "Ga", "P", "P", "Ga", "Ga", "P", "Ga", "Ga", "Ga", "Ga", "As", "As", "As", "Ga", "P", "Ga", "P", "Ga", "P", "As", "Ga", "As", "Ga", "As", "Ga", "Ga", "P", "Ga", "P", "Ga", "P", "As", "Ga", "As", "Ga", "As", "Ga", "Ga", "P", "Ga", "P", "Ga", "P", "As", "Ga", "As", "Ga", "As", "Ga", "Ga", "P", "Ga", "P", "Ga", "P", "As", "As", "As", "Ga", "Ga", "Ga", "Ga", "Ga", "P", "Ga", "P", "P", "As", "Ga", "Ga", "Ga", "As", "As", "P", "P", "Ir", "Ir", "Ga", "P", "Ir", "Ga", "Ir", "Ga", "Ir", "Ir", "Ir", "Ir", "Ir", "Ir", "Ir", "Ir", "Ir", "Ir", "Ir", "Ir", "Ir", "Ir", "Ir", "Ir", "Ir", "Ir", "Ir", "Ir", "Ir", "Ir", "Ir", "Ir", "Ir", "Ir", "Ir", "Ir", "Ir", "Ir", "Ir", "Ir", "Ir", "Ir", "Ir", "Ir", "Ir", "Ir"], "cartesian_positions_angstrom": [[1.328, 3.179, -17.998], [-1.334, 2.267, -17.981], [-3.872, 9.653, -17.992], [-2.618, 5.953, -17.942], [-5.238, 4.995, -17.932], [0.012, 6.861, -17.941], [-3.276, 3.623, -16.692], [-4.638, 7.27, -16.638], [-7.218, 6.444, -16.637], [-0.59, 4.613, -16.637], [1.996, 5.497, -16.593], [-2.018, 8.218, -16.42], [-4.057, 9.418, -15.442], [1.313, 3.12, -15.327], [-1.246, 2.328, -15.336], [-2.754, 5.933, -15.35], [-5.398, 5.118, -15.125], [0.087, 6.882, -15.14], [-1.316, 8.504, -14.181], [3.681, 5.738, -13.965], [-3.059, 3.837, -14.068], [-0.485, 4.616, -14.021], [-6.173, 6.943, -13.872], [1.726, 6.882, -13.479], [-4.03, 9.867, -11.97], [-5.845, 8.201, -11.797], [-1.964, 8.579, -11.798], [-3.824, 4.284, -11.753], [-0.002, 4.017, -11.713], [-2.038, 2.701, -11.478], [-1.925, 7.051, -9.908], [-5.888, 6.924, -9.802], [-3.926, 11.12, -9.862], [-0.036, 5.59, -9.839], [1.955, 6.843, -9.651], [-3.857, 5.726, -9.809], [-1.929, 8.313, -7.884], [-5.906, 8.29, -7.861], [-1.974, 2.717, -7.781], [-3.92, 9.706, -7.879], [-3.898, 4.203, -7.886], [-0.023, 4.16, -7.859], [-3.923, 5.616, -5.902], [-1.954, 6.964, -5.911], [0.007, 0.033, -5.91], [-5.897, 6.953, -5.895], [-0.008, 5.6, -5.896], [1.964, 6.927, -5.854], [-3.93, 4.171, -3.931], [-1.965, 8.293, -3.931], [-3.93, 9.732, -3.931], [-5.896, 8.293, -3.931], [0.0, 4.171, -3.931], [-1.965, 2.732, -3.931], [-3.93, 5.61, -1.965], [-1.965, 6.951, -1.965], [0.0, 0.049, -1.965], [-5.896, 6.951, -1.965], [0.0, 5.61, -1.965], [1.965, 6.951, -1.965], [-3.93, 4.171, 0.0], [-1.965, 8.293, 0.0], [-3.93, 9.732, 0.0], [-5.896, 8.293, 0.0], [0.0, 4.171, 0.0], [-1.965, 2.732, 0.0], [-3.93, 5.61, 1.965], [-1.965, 6.951, 1.965], [0.0, 0.049, 1.965], [-5.896, 6.951, 1.965], [0.0, 5.61, 1.965], [1.965, 6.951, 1.965], [-3.93, 4.171, 3.931], [-1.965, 8.293, 3.931], [-3.93, 9.732, 3.931], [-5.896, 8.293, 3.931], [0.0, 4.171, 3.931], [-1.965, 2.732, 3.931], [-3.928, 5.591, 5.908], [-1.967, 6.942, 5.876], [-0.011, 0.039, 5.902], [-5.896, 6.93, 5.872], [0.006, 5.609, 5.899], [1.968, 6.964, 5.916], [0.026, 4.168, 7.867], [-3.945, 9.72, 7.869], [-3.939, 4.161, 7.889], [-1.974, 8.287, 7.821], [-5.895, 8.263, 7.819], [-1.956, 2.747, 7.892], [0.026, 5.63, 9.817], [-3.956, 11.172, 9.832], [-1.963, 6.901, 9.728], [-3.93, 5.561, 9.895], [-5.921, 6.914, 9.767], [1.986, 6.991, 9.89], [-3.938, 9.615, 11.725], [-1.937, 8.222, 11.656], [-5.977, 8.318, 11.653], [-1.926, 2.834, 11.853], [-0.003, 4.375, 11.909], [-3.952, 4.181, 11.94], [-5.877, 6.847, 13.53], [-2.193, 6.841, 13.618], [-0.099, 6.073, 13.603], [-4.006, 5.529, 13.966], [-4.076, 9.848, 14.127], [-1.523, 1.762, 14.104], [0.433, 1.021, 15.172], [-3.692, 3.573, 15.374], [-2.245, 8.394, 15.297], [-0.744, 4.656, 15.415], [-4.817, 7.597, 15.383], [1.823, 5.541, 15.368], [-1.582, 2.494, 16.363], [-5.482, 5.186, 16.591], [-2.907, 6.111, 16.578], [-0.259, 6.966, 16.61], [1.106, 3.321, 16.684], [-4.153, 9.796, 16.728], [0.414, 0.991, 17.965], [-2.149, 8.384, 17.963], [1.713, 5.611, 17.984], [-3.486, 3.78, 17.965], [-0.935, 4.672, 17.981], [-4.826, 7.483, 18.012], [-0.225, 6.997, 19.306], [-4.15, 9.8, 19.366], [-2.866, 6.095, 19.282], [-1.548, 2.364, 19.279], [1.076, 3.298, 19.328], [-5.473, 5.153, 19.286], [-0.898, 4.702, 20.666], [-4.831, 7.477, 20.656], [-3.512, 3.774, 20.661], [1.724, 5.634, 20.668], [0.422, 0.998, 20.656], [-2.189, 8.394, 20.649], [-1.549, 2.36, 21.96], [-5.477, 5.162, 21.983], [-0.231, 7.005, 21.962], [1.061, 3.29, 21.993], [-4.161, 9.799, 21.98], [-2.868, 6.099, 21.966], [1.729, 5.606, 23.339], [-2.189, 8.409, 23.312], [-0.896, 4.698, 23.315], [0.442, 0.969, 23.36], [-4.824, 7.49, 23.301], [-3.51, 3.764, 23.326]]}}, {"contact_face": "(100)", "contact_strains_percent": [2.3, -3.6], "area_angstrom2": 43.7, "formula": "As14Ga30Ir40P16", "electron_barrier_eV": 1.43, "hole_barrier_eV": 0.38, "interface_energy_J_per_m2": 0.54, "k_mesh": [6, 4, 1], "largest_force_eV_per_angstrom": 0.079, "relaxation_settled": true, "thickest_mixed_layer_angstrom": 0.0, "contact_atoms": 40, "contact_atoms_over_3.6_angstrom_from_the_semiconductors": 24, "structure_from_the_learned_potential": {"lattice_angstrom": [[0.0, 5.561, 0.0], [-7.861, 0.0, 0.0], [-2.641, -2.775, 42.871]], "species": ["Ir", "Ir", "Ir", "Ir", "Ir", "Ir", "Ir", "Ir", "Ir", "Ir", "Ga", "Ir", "Ga", "P", "P", "As", "As", "Ga", "Ga", "P", "P", "Ga", "Ga", "Ga", "Ga", "As", "As", "Ga", "P", "Ga", "P", "As", "Ga", "As", "Ga", "Ga", "P", "Ga", "P", "As", "Ga", "As", "Ga", "Ga", "P", "Ga", "P", "As", "Ga", "As", "Ga", "Ga", "P", "Ga", "P", "As", "As", "Ga", "Ga", "Ga", "Ga", "P", "P", "Ga", "Ga", "As", "As", "P", "P", "Ga", "Ir", "Ga", "Ir", "Ir", "Ir", "Ir", "Ir", "Ir", "Ir", "Ir", "Ir", "Ir", "Ir", "Ir", "Ir", "Ir", "Ir", "Ir", "Ir", "Ir", "Ir", "Ir", "Ir", "Ir", "Ir", "Ir", "Ir", "Ir", "Ir", "Ir"], "cartesian_positions_angstrom": [[-2.632, 1.773, -17.664], [-5.211, 1.773, -17.658], [-2.626, 4.542, -17.624], [-5.216, 4.54, -17.616], [-7.854, 1.82, -17.535], [-7.852, 4.687, -17.386], [-1.398, 3.136, -15.665], [-6.444, 3.14, -15.659], [-6.166, 0.351, -15.513], [-1.68, 0.35, -15.521], [-3.922, 4.631, -15.201], [-3.922, 2.022, -15.214], [-7.856, 4.712, -14.084], [-5.743, 1.866, -13.865], [-2.097, 1.864, -13.868], [-3.921, 4.328, -12.024], [0.009, 4.145, -11.744], [-5.802, 2.816, -11.651], [-2.041, 2.817, -11.651], [-5.857, 1.378, -9.786], [-1.99, 1.378, -9.786], [-3.923, 5.541, -9.915], [0.007, 5.668, -9.844], [-5.884, 2.74, -7.846], [-1.966, 2.741, -7.846], [-7.856, 4.181, -7.885], [-3.925, 4.176, -7.878], [-3.928, 0.043, -5.908], [-5.896, 1.388, -5.887], [0.002, 0.038, -5.907], [-1.961, 1.388, -5.887], [-3.93, 4.171, -3.931], [-5.896, 2.732, -3.931], [0.0, 4.171, -3.931], [-1.965, 2.732, -3.931], [-3.93, 0.049, -1.965], [-5.896, 1.39, -1.965], [0.0, 0.049, -1.965], [-1.965, 1.39, -1.965], [-3.93, 4.171, 0.0], [-5.896, 2.732, 0.0], [0.0, 4.171, 0.0], [-1.965, 2.732, 0.0], [-3.93, 0.049, 1.965], [-5.896, 1.39, 1.965], [0.0, 0.049, 1.965], [-1.965, 1.39, 1.965], [-3.93, 4.171, 3.931], [-5.896, 2.732, 3.931], [0.0, 4.171, 3.931], [-1.965, 2.732, 3.931], [-3.934, 0.04, 5.909], [-5.902, 1.386, 5.885], [-0.004, 0.036, 5.908], [-1.967, 1.386, 5.885], [-3.936, 4.171, 7.878], [-7.866, 4.176, 7.884], [-5.895, 2.736, 7.846], [-1.976, 2.736, 7.846], [-7.869, 5.662, 9.843], [-3.939, 5.532, 9.917], [-2.005, 1.37, 9.784], [-5.872, 1.371, 9.785], [-2.057, 2.806, 11.65], [-5.817, 2.805, 11.653], [-7.867, 4.134, 11.741], [-3.938, 4.318, 12.026], [-2.114, 1.862, 13.869], [-5.763, 1.863, 13.872], [-0.007, 4.715, 14.075], [-3.938, 2.024, 15.21], [-3.936, 4.634, 15.211], [-1.693, 0.348, 15.511], [-6.187, 0.352, 15.518], [-1.41, 3.141, 15.653], [-6.462, 3.143, 15.66], [-0.007, 4.685, 17.387], [-0.005, 1.822, 17.534], [-5.235, 4.544, 17.619], [-2.642, 4.543, 17.615], [-5.228, 1.777, 17.658], [-2.648, 1.773, 17.654], [-1.309, 0.386, 19.465], [-6.572, 0.391, 19.479], [-3.933, 0.371, 19.501], [-1.309, 3.175, 19.476], [-6.57, 3.186, 19.494], [-3.934, 3.161, 19.522], [-0.018, 4.553, 21.395], [-5.251, 4.553, 21.426], [-2.624, 4.544, 21.474], [-0.017, 1.763, 21.394], [-5.25, 1.772, 21.442], [-2.623, 1.773, 21.472], [-6.568, 3.154, 23.365], [-3.928, 3.174, 23.389], [-1.33, 3.17, 23.403], [-6.568, 0.382, 23.343], [-3.93, 0.408, 23.375], [-1.331, 0.398, 23.392]]}, "structure_relaxed_in_r2scan": {"lattice_angstrom": [[0.0, 5.561, 0.0], [-7.861, 0.0, 0.0], [-2.634, -2.751, 42.78]], "species": ["Ir", "Ir", "Ir", "Ir", "Ir", "Ir", "Ir", "Ir", "Ir", "Ir", "Ga", "Ir", "Ga", "P", "P", "As", "As", "Ga", "Ga", "P", "P", "Ga", "Ga", "Ga", "Ga", "As", "As", "Ga", "P", "Ga", "P", "As", "Ga", "As", "Ga", "Ga", "P", "Ga", "P", "As", "Ga", "As", "Ga", "Ga", "P", "Ga", "P", "As", "Ga", "As", "Ga", "Ga", "P", "Ga", "P", "As", "As", "Ga", "Ga", "Ga", "Ga", "P", "P", "Ga", "Ga", "As", "As", "P", "P", "Ga", "Ir", "Ga", "Ir", "Ir", "Ir", "Ir", "Ir", "Ir", "Ir", "Ir", "Ir", "Ir", "Ir", "Ir", "Ir", "Ir", "Ir", "Ir", "Ir", "Ir", "Ir", "Ir", "Ir", "Ir", "Ir", "Ir", "Ir", "Ir", "Ir", "Ir"], "cartesian_positions_angstrom": [[-2.636, 1.731, -17.631], [-5.215, 1.733, -17.616], [-2.628, 4.48, -17.585], [-5.22, 4.48, -17.581], [-7.858, 1.79, -17.535], [-7.85, 4.669, -17.269], [-1.391, 3.081, -15.643], [-6.462, 3.08, -15.641], [-6.062, 0.294, -15.48], [-1.786, 0.295, -15.492], [-3.923, 4.571, -14.989], [-3.923, 2.02, -15.161], [-7.859, 4.745, -14.126], [-5.755, 1.833, -13.823], [-2.085, 1.829, -13.826], [-3.921, 4.34, -12.042], [0.006, 4.176, -11.768], [-5.81, 2.861, -11.625], [-2.036, 2.856, -11.626], [-5.861, 1.394, -9.798], [-1.988, 1.394, -9.796], [-3.924, 5.573, -9.923], [0.006, 5.68, -9.85], [-5.884, 2.746, -7.842], [-1.969, 2.746, -7.841], [-7.857, 4.185, -7.897], [-3.927, 4.185, -7.896], [-3.928, 0.048, -5.911], [-5.896, 1.39, -5.891], [0.002, 0.042, -5.908], [-1.96, 1.39, -5.891], [-3.93, 4.171, -3.931], [-5.896, 2.732, -3.931], [0.0, 4.171, -3.931], [-1.965, 2.732, -3.931], [-3.93, 0.049, -1.965], [-5.896, 1.39, -1.965], [0.0, 0.049, -1.965], [-1.965, 1.39, -1.965], [-3.93, 4.171, 0.0], [-5.896, 2.732, 0.0], [0.0, 4.171, 0.0], [-1.965, 2.732, 0.0], [-3.93, 0.049, 1.965], [-5.896, 1.39, 1.965], [0.0, 0.049, 1.965], [-1.965, 1.39, 1.965], [-3.93, 4.171, 3.931], [-5.896, 2.732, 3.931], [0.0, 4.171, 3.931], [-1.965, 2.732, 3.931], [-3.933, 0.049, 5.912], [-5.901, 1.393, 5.895], [-0.002, 0.043, 5.91], [-1.965, 1.393, 5.895], [-3.934, 4.19, 7.901], [-7.865, 4.19, 7.904], [-5.892, 2.75, 7.847], [-1.977, 2.749, 7.848], [-7.866, 5.685, 9.86], [-3.937, 5.577, 9.93], [-2.0, 1.401, 9.808], [-5.872, 1.401, 9.806], [-2.05, 2.869, 11.637], [-5.826, 2.864, 11.638], [-7.867, 4.187, 11.784], [-3.939, 4.349, 12.052], [-2.107, 1.855, 13.844], [-5.777, 1.851, 13.846], [-0.003, 4.766, 14.143], [-3.94, 2.042, 15.182], [-3.939, 4.593, 15.018], [-1.798, 0.317, 15.5], [-6.078, 0.318, 15.512], [-1.4, 3.105, 15.662], [-6.471, 3.106, 15.664], [-0.012, 4.694, 17.291], [-0.004, 1.816, 17.558], [-5.234, 4.507, 17.608], [-2.641, 4.507, 17.604], [-5.226, 1.757, 17.653], [-2.647, 1.76, 17.637], [-1.306, 0.358, 19.418], [-6.574, 0.346, 19.447], [-3.932, 0.336, 19.45], [-1.311, 3.154, 19.462], [-6.568, 3.173, 19.484], [-3.936, 3.125, 19.51], [-0.021, 4.534, 21.371], [-5.232, 4.527, 21.399], [-2.621, 4.526, 21.434], [-0.014, 1.745, 21.371], [-5.264, 1.747, 21.405], [-2.614, 1.754, 21.432], [-6.564, 3.119, 23.353], [-3.922, 3.128, 23.357], [-1.329, 3.14, 23.386], [-6.561, 0.346, 23.293], [-3.928, 0.394, 23.32], [-1.325, 0.376, 23.341]]}}, {"contact_face": "(100)", "contact_strains_percent": [2.2, -3.6], "area_angstrom2": 87.4, "formula": "As28Ga61Ir81P32", "electron_barrier_eV": 0.93, "hole_barrier_eV": 0.87, "interface_energy_J_per_m2": 0.76, "rough_electron_barriers_at_the_semiconductors_upper_and_lower_faces_from_the_field_in_its_middle_eV": [0.85, 1.02], "k_mesh": [4, 2, 1], "largest_force_eV_per_angstrom": 0.067, "relaxation_settled": true, "thickest_mixed_layer_angstrom": 1.3, "contact_atoms": 81, "contact_atoms_over_3.6_angstrom_from_the_semiconductors": 46, "structure_from_the_learned_potential": {"lattice_angstrom": [[7.861, 0.0, 0.0], [0.0, 11.122, 0.0], [3.817, -0.191, 42.772]], "species": ["Ir", "Ir", "Ir", "Ir", "Ir", "Ir", "Ir", "Ir", "Ir", "Ir", "Ir", "Ir", "Ir", "Ir", "Ir", "Ir", "Ir", "Ir", "Ir", "Ir", "Ir", "Ir", "P", "P", "Ga", "Ga", "P", "P", "Ga", "Ga", "Ga", "Ga", "As", "As", "Ga", "Ga", "As", "As", "P", "P", "P", "P", "Ga", "Ga", "Ga", "Ga", "Ga", "Ga", "Ga", "Ga", "As", "As", "As", "As", "Ga", "P", "Ga", "P", "Ga", "P", "Ga", "P", "As", "Ga", "As", "Ga", "As", "Ga", "As", "Ga", "Ga", "P", "Ga", "P", "Ga", "P", "Ga", "P", "As", "Ga", "As", "Ga", "As", "Ga", "As", "Ga", "Ga", "P", "Ga", "P", "Ga", "P", "Ga", "P", "As", "Ga", "As", "Ga", "As", "Ga", "As", "Ga", "Ga", "P", "Ga", "P", "Ga", "P", "Ga", "P", "As", "As", "As", "As", "Ga", "Ga", "Ga", "Ga", "Ga", "Ga", "P", "P", "Ga", "Ga", "P", "P", "As", "As", "As", "Ga", "Ga", "Ga", "Ga", "As", "Ga", "Ga", "P", "Ga", "P", "P", "Ir", "Ga", "P", "Ir", "Ga", "Ir", "Ir", "Ir", "Ir", "Ir", "Ir", "Ir", "Ir", "Ir", "Ir", "Ir", "Ir", "Ir", "Ir", "Ir", "Ir", "Ir", "Ir", "Ir", "Ir", "Ir", "Ir", "Ir", "Ir", "Ir", "Ir", "Ir", "Ir", "Ir", "Ir", "Ir", "Ir", "Ir", "Ir", "Ir", "Ir", "Ir", "Ir", "Ir", "Ir", "Ir", "Ir", "Ir", "Ir", "Ir", "Ir", "Ir", "Ir", "Ir", "Ir", "Ir", "Ir", "Ir", "Ir", "Ir", "Ir", "Ir"], "cartesian_positions_angstrom": [[4.163, 7.392, -17.512], [0.233, 7.386, -17.502], [2.193, 5.621, -17.456], [6.119, 5.62, -17.454], [4.171, 3.751, -17.387], [0.242, 3.758, -17.375], [6.127, 1.883, -17.365], [2.196, 1.884, -17.369], [6.142, 9.26, -17.377], [2.212, 9.256, -17.376], [4.155, 11.141, -17.362], [0.224, 11.14, -17.347], [4.202, 9.123, -15.589], [0.27, 9.12, -15.584], [6.141, 3.849, -15.494], [2.214, 3.849, -15.495], [2.186, 11.109, -15.387], [6.121, 11.108, -15.386], [4.167, 1.935, -15.295], [0.236, 1.938, -15.287], [3.154, 6.618, -15.184], [7.085, 6.614, -15.178], [5.207, 7.513, -14.258], [1.278, 7.512, -14.254], [4.229, 4.659, -14.137], [0.298, 4.652, -14.135], [2.191, 1.984, -14.005], [6.119, 1.983, -14.004], [4.124, 10.808, -13.805], [0.195, 10.809, -13.802], [5.68, 8.298, -11.929], [1.75, 8.297, -11.927], [4.094, 4.129, -11.757], [0.164, 4.126, -11.756], [2.125, 2.7, -11.696], [6.053, 2.7, -11.696], [3.76, 9.771, -11.702], [7.69, 9.77, -11.702], [5.909, 6.972, -9.92], [1.979, 6.972, -9.919], [1.976, 1.357, -9.766], [5.906, 1.358, -9.766], [3.958, 5.64, -9.86], [0.028, 5.64, -9.861], [7.856, 11.164, -9.73], [3.926, 11.164, -9.73], [5.914, 8.27, -7.894], [1.983, 8.27, -7.894], [1.958, 2.764, -7.85], [5.889, 2.764, -7.85], [3.924, 4.199, -7.884], [7.854, 4.199, -7.884], [0.02, 9.696, -7.822], [3.95, 9.696, -7.821], [7.865, 0.048, -5.883], [5.898, 6.945, -5.909], [7.862, 5.605, -5.896], [5.898, 1.396, -5.899], [3.935, 0.048, -5.883], [1.968, 6.945, -5.909], [3.932, 5.605, -5.896], [1.968, 1.396, -5.899], [7.861, 9.732, -3.931], [5.896, 8.293, -3.931], [7.861, 4.171, -3.931], [5.896, 2.732, -3.931], [3.93, 9.732, -3.931], [1.965, 8.293, -3.931], [3.93, 4.171, -3.931], [1.965, 2.732, -3.931], [7.861, 0.049, -1.965], [5.896, 6.951, -1.965], [7.861, 5.61, -1.965], [5.896, 1.39, -1.965], [3.93, 0.049, -1.965], [1.965, 6.951, -1.965], [3.93, 5.61, -1.965], [1.965, 1.39, -1.965], [7.861, 9.732, 0.0], [5.896, 8.293, 0.0], [7.861, 4.171, 0.0], [5.896, 2.732, 0.0], [3.93, 9.732, 0.0], [1.965, 8.293, 0.0], [3.93, 4.171, 0.0], [1.965, 2.732, 0.0], [7.861, 0.049, 1.965], [5.896, 6.951, 1.965], [7.861, 5.61, 1.965], [5.896, 1.39, 1.965], [3.93, 0.049, 1.965], [1.965, 6.951, 1.965], [3.93, 5.61, 1.965], [1.965, 1.39, 1.965], [7.861, 9.732, 3.931], [5.896, 8.293, 3.931], [7.861, 4.171, 3.931], [5.896, 2.732, 3.931], [3.93, 9.732, 3.931], [1.965, 8.293, 3.931], [3.93, 4.171, 3.931], [1.965, 2.732, 3.931], [7.857, 0.044, 5.883], [5.894, 6.936, 5.892], [7.856, 5.598, 5.905], [5.888, 1.395, 5.904], [3.928, 0.036, 5.895], [1.959, 6.937, 5.9], [3.926, 5.611, 5.888], [1.965, 1.392, 5.898], [0.003, 9.668, 7.809], [3.932, 9.678, 7.845], [3.918, 4.227, 7.889], [7.847, 4.185, 7.902], [1.968, 2.783, 7.83], [5.866, 2.772, 7.851], [5.896, 8.248, 7.871], [1.968, 8.246, 7.884], [0.005, 11.24, 9.619], [3.901, 11.156, 9.754], [1.968, 1.374, 9.726], [5.886, 1.349, 9.743], [3.923, 5.648, 9.888], [0.011, 5.57, 9.915], [5.913, 6.934, 9.893], [1.932, 6.955, 9.931], [7.743, 9.975, 11.637], [4.011, 3.912, 11.664], [3.815, 9.73, 11.714], [1.991, 2.551, 11.759], [6.04, 2.551, 11.766], [5.862, 8.376, 11.772], [1.723, 8.404, 11.838], [0.089, 4.064, 11.888], [4.003, 10.639, 13.914], [0.139, 10.715, 13.911], [0.622, 7.629, 13.922], [4.048, 3.987, 14.002], [6.065, 1.77, 14.136], [2.062, 1.763, 14.146], [6.158, 8.176, 14.201], [0.253, 4.312, 14.346], [4.134, 7.181, 14.435], [4.09, 1.714, 15.342], [6.608, 6.16, 15.481], [6.007, 10.874, 15.498], [0.12, 1.738, 15.475], [2.105, 10.962, 15.588], [6.049, 3.648, 15.64], [2.039, 7.181, 15.672], [2.142, 3.563, 15.706], [0.188, 9.083, 15.775], [4.038, 9.041, 15.795], [4.037, 5.446, 15.899], [6.008, 1.672, 17.552], [6.023, 9.077, 17.579], [0.134, 3.561, 17.592], [0.098, 7.174, 17.597], [0.125, 10.97, 17.603], [2.092, 9.084, 17.622], [2.093, 1.682, 17.626], [4.044, 10.98, 17.631], [2.069, 5.399, 17.648], [4.065, 3.488, 17.662], [5.981, 5.395, 17.748], [4.042, 7.27, 17.762], [0.117, 5.371, 19.542], [4.031, 5.359, 19.597], [2.086, 7.256, 19.594], [0.114, 9.099, 19.528], [6.031, 7.265, 19.564], [4.073, 9.14, 19.594], [2.084, 10.938, 19.522], [0.126, 1.692, 19.529], [6.021, 10.954, 19.511], [4.046, 1.665, 19.579], [2.082, 3.528, 19.542], [6.022, 3.492, 19.561], [0.128, 7.249, 21.489], [4.049, 7.254, 21.503], [2.089, 9.115, 21.494], [0.126, 10.959, 21.477], [6.018, 9.119, 21.49], [4.046, 10.967, 21.555], [2.084, 1.668, 21.528], [0.121, 3.523, 21.488], [6.02, 1.655, 21.498], [4.048, 3.507, 21.504], [2.083, 5.377, 21.512], [5.997, 5.381, 21.5], [0.103, 9.12, 23.446], [4.037, 9.115, 23.466], [2.078, 10.942, 23.477], [0.117, 1.685, 23.457], [6.01, 10.945, 23.483], [4.049, 1.694, 23.486], [2.093, 3.518, 23.465], [0.12, 5.352, 23.428], [6.025, 3.513, 23.457], [4.057, 5.35, 23.44], [2.072, 7.264, 23.419], [5.997, 7.264, 23.409]]}, "structure_relaxed_in_r2scan": {"lattice_angstrom": [[7.861, 0.0, 0.0], [0.0, 11.122, 0.0], [3.797, -0.184, 42.726]], "species": ["Ir", "Ir", "Ir", "Ir", "Ir", "Ir", "Ir", "Ir", "Ir", "Ir", "Ir", "Ir", "Ir", "Ir", "Ir", "Ir", "Ir", "Ir", "Ir", "Ir", "Ir", "Ir", "P", "P", "Ga", "Ga", "P", "P", "Ga", "Ga", "Ga", "Ga", "As", "As", "Ga", "Ga", "As", "As", "P", "P", "P", "P", "Ga", "Ga", "Ga", "Ga", "Ga", "Ga", "Ga", "Ga", "As", "As", "As", "As", "Ga", "P", "Ga", "P", "Ga", "P", "Ga", "P", "As", "Ga", "As", "Ga", "As", "Ga", "As", "Ga", "Ga", "P", "Ga", "P", "Ga", "P", "Ga", "P", "As", "Ga", "As", "Ga", "As", "Ga", "As", "Ga", "Ga", "P", "Ga", "P", "Ga", "P", "Ga", "P", "As", "Ga", "As", "Ga", "As", "Ga", "As", "Ga", "Ga", "P", "Ga", "P", "Ga", "P", "Ga", "P", "As", "As", "As", "As", "Ga", "Ga", "Ga", "Ga", "Ga", "Ga", "P", "P", "Ga", "Ga", "P", "P", "As", "As", "As", "Ga", "Ga", "Ga", "Ga", "As", "Ga", "Ga", "P", "Ga", "P", "P", "Ir", "Ga", "P", "Ir", "Ga", "Ir", "Ir", "Ir", "Ir", "Ir", "Ir", "Ir", "Ir", "Ir", "Ir", "Ir", "Ir", "Ir", "Ir", "Ir", "Ir", "Ir", "Ir", "Ir", "Ir", "Ir", "Ir", "Ir", "Ir", "Ir", "Ir", "Ir", "Ir", "Ir", "Ir", "Ir", "Ir", "Ir", "Ir", "Ir", "Ir", "Ir", "Ir", "Ir", "Ir", "Ir", "Ir", "Ir", "Ir", "Ir", "Ir", "Ir", "Ir", "Ir", "Ir", "Ir", "Ir", "Ir", "Ir", "Ir", "Ir", "Ir"], "cartesian_positions_angstrom": [[4.188, 7.392, -17.508], [0.256, 7.388, -17.501], [2.208, 5.604, -17.452], [6.132, 5.608, -17.45], [4.172, 3.762, -17.385], [0.247, 3.77, -17.374], [6.139, 1.885, -17.356], [2.212, 1.883, -17.356], [6.165, 9.256, -17.365], [2.234, 9.249, -17.361], [4.17, 11.126, -17.347], [0.245, 11.126, -17.345], [4.24, 9.117, -15.562], [0.302, 9.119, -15.562], [6.13, 3.846, -15.484], [2.194, 3.848, -15.482], [2.193, 11.103, -15.387], [6.126, 11.102, -15.387], [4.165, 1.927, -15.302], [0.235, 1.928, -15.308], [3.084, 6.661, -15.165], [7.013, 6.657, -15.158], [5.14, 7.519, -14.198], [1.211, 7.523, -14.203], [4.2, 4.699, -14.161], [0.267, 4.697, -14.154], [2.195, 1.989, -14.021], [6.123, 1.987, -14.021], [4.135, 10.815, -13.809], [0.206, 10.813, -13.807], [5.684, 8.309, -11.902], [1.752, 8.307, -11.905], [4.091, 4.124, -11.778], [0.16, 4.122, -11.774], [2.123, 2.7, -11.706], [6.052, 2.699, -11.706], [3.756, 9.781, -11.695], [7.687, 9.782, -11.693], [5.901, 6.97, -9.912], [1.971, 6.97, -9.912], [1.977, 1.36, -9.77], [5.907, 1.36, -9.77], [3.95, 5.633, -9.884], [0.019, 5.635, -9.883], [7.859, 11.173, -9.727], [3.928, 11.172, -9.728], [5.912, 8.267, -7.892], [1.981, 8.267, -7.892], [1.954, 2.763, -7.855], [5.884, 2.763, -7.855], [3.92, 4.202, -7.891], [7.85, 4.201, -7.891], [0.017, 9.697, -7.82], [3.947, 9.697, -7.821], [7.865, 0.052, -5.887], [5.898, 6.945, -5.904], [7.862, 5.607, -5.903], [5.898, 1.398, -5.898], [3.934, 0.052, -5.888], [1.968, 6.945, -5.903], [3.932, 5.607, -5.903], [1.967, 1.398, -5.898], [7.861, 9.732, -3.931], [5.896, 8.293, -3.931], [7.861, 4.171, -3.931], [5.896, 2.732, -3.931], [3.93, 9.732, -3.931], [1.965, 8.293, -3.931], [3.93, 4.171, -3.931], [1.965, 2.732, -3.931], [7.861, 0.049, -1.965], [5.896, 6.951, -1.965], [7.861, 5.61, -1.965], [5.896, 1.39, -1.965], [3.93, 0.049, -1.965], [1.965, 6.951, -1.965], [3.93, 5.61, -1.965], [1.965, 1.39, -1.965], [7.861, 9.732, 0.0], [5.896, 8.293, 0.0], [7.861, 4.171, 0.0], [5.896, 2.732, 0.0], [3.93, 9.732, 0.0], [1.965, 8.293, 0.0], [3.93, 4.171, 0.0], [1.965, 2.732, 0.0], [7.861, 0.049, 1.965], [5.896, 6.951, 1.965], [7.861, 5.61, 1.965], [5.896, 1.39, 1.965], [3.93, 0.049, 1.965], [1.965, 6.951, 1.965], [3.93, 5.61, 1.965], [1.965, 1.39, 1.965], [7.861, 9.732, 3.931], [5.896, 8.293, 3.931], [7.861, 4.171, 3.931], [5.896, 2.732, 3.931], [3.93, 9.732, 3.931], [1.965, 8.293, 3.931], [3.93, 4.171, 3.931], [1.965, 2.732, 3.931], [7.859, 0.048, 5.89], [5.896, 6.938, 5.889], [7.859, 5.601, 5.909], [5.889, 1.398, 5.908], [3.93, 0.038, 5.902], [1.963, 6.94, 5.9], [3.928, 5.613, 5.894], [1.968, 1.396, 5.902], [0.005, 9.665, 7.811], [3.935, 9.681, 7.85], [3.92, 4.24, 7.901], [7.851, 4.191, 7.904], [1.974, 2.786, 7.839], [5.867, 2.778, 7.857], [5.896, 8.242, 7.873], [1.973, 8.242, 7.894], [0.014, 11.231, 9.63], [3.916, 11.157, 9.771], [1.977, 1.365, 9.72], [5.898, 1.347, 9.738], [3.924, 5.65, 9.924], [0.016, 5.574, 9.93], [5.917, 6.937, 9.89], [1.934, 6.966, 9.941], [7.757, 9.993, 11.654], [4.007, 3.894, 11.662], [3.825, 9.743, 11.734], [1.979, 2.541, 11.758], [6.052, 2.55, 11.761], [5.88, 8.364, 11.776], [1.729, 8.407, 11.858], [0.091, 4.068, 11.883], [4.021, 10.666, 13.937], [0.104, 10.75, 13.941], [0.631, 7.603, 13.916], [4.047, 4.008, 14.0], [6.062, 1.817, 14.134], [2.06, 1.784, 14.144], [6.169, 8.1, 14.18], [0.268, 4.374, 14.336], [4.14, 7.179, 14.454], [4.079, 1.725, 15.309], [6.651, 6.15, 15.518], [5.999, 10.921, 15.601], [0.123, 1.74, 15.437], [2.107, 10.969, 15.612], [6.052, 3.644, 15.633], [2.073, 7.202, 15.667], [2.13, 3.579, 15.691], [0.185, 9.078, 15.734], [4.054, 9.054, 15.772], [4.044, 5.446, 15.882], [6.017, 1.694, 17.581], [6.026, 9.084, 17.566], [0.128, 3.558, 17.616], [0.104, 7.189, 17.609], [0.13, 10.969, 17.594], [2.08, 9.088, 17.597], [2.081, 1.686, 17.612], [4.054, 10.982, 17.628], [2.079, 5.386, 17.654], [4.055, 3.512, 17.66], [5.985, 5.386, 17.75], [4.014, 7.282, 17.738], [0.114, 5.366, 19.527], [4.033, 5.366, 19.566], [2.072, 7.261, 19.564], [0.105, 9.119, 19.528], [6.033, 7.268, 19.541], [4.067, 9.136, 19.562], [2.085, 10.934, 19.501], [0.124, 1.687, 19.518], [6.019, 10.948, 19.499], [4.039, 1.673, 19.554], [2.075, 3.535, 19.532], [6.018, 3.505, 19.555], [0.127, 7.25, 21.459], [4.05, 7.252, 21.47], [2.085, 9.11, 21.473], [0.118, 10.976, 21.483], [6.015, 9.11, 21.468], [4.038, 10.979, 21.53], [2.08, 1.659, 21.495], [0.111, 3.519, 21.469], [6.018, 1.65, 21.47], [4.042, 3.506, 21.484], [2.078, 5.392, 21.497], [5.994, 5.396, 21.489], [0.109, 9.127, 23.418], [4.039, 9.122, 23.427], [2.083, 10.942, 23.455], [0.113, 1.696, 23.458], [6.011, 10.948, 23.459], [4.042, 1.707, 23.474], [2.079, 3.521, 23.429], [0.125, 5.359, 23.41], [6.014, 3.519, 23.423], [4.06, 5.357, 23.41], [2.066, 7.27, 23.397], [5.996, 7.271, 23.396]]}}], "notes_on_the_results": {"notes": ["in 1 of its 4 cells the two crystals have mixed, so the interface isn't abrupt: the barrier there is that of the mixed layer found, and not of the contact's own crystal and face, and the interface energy includes the heat of that reaction, as far as this thin cell and short search let it go"]}, "run_times": ["structure search with the learned potential PET-MAD, 8 runs (100 to 211 atoms): 340 to 1,006 s each on 16 vCPUs (AMD EPYC, Intel Xeon).", "r²SCAN relaxation in our DFT code, 3 runs (100 to 150 atoms): 81 to 261 s each on 16 vCPUs (AMD EPYC, Intel Xeon).", "r²SCAN single point in our DFT code (100 atoms): 337 s on 16 vCPUs (AMD EPYC).", "r²SCAN single point in our DFT code, 2 runs (150 to 202 atoms): 150 to 187 s each on 60 vCPUs (AMD EPYC).", "r²SCAN single point in our DFT code (100 atoms): 165 s on 16 vCPUs (AMD EPYC).", "r²SCAN relaxation in our DFT code (202 atoms): 268 s on 60 vCPUs (Intel Xeon)."]}